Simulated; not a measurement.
{"formula": "LaSn2", "space_group": "Cmmm", "property": "surface energy and work function", "of": {"face": "(0 0 1)", "terminations": ["La2Sn, with 3 Sn at 2.33 Å beneath it as cut", "3 Sn, with La2Sn at 2.33 Å beneath it as cut"]}, "method": {"name": "r²SCAN on a slab", "program": "dft", "known_error": "In our r²SCAN tests, work functions were 0.2 eV too low on average and up to 0.7 (37 faces of 16 crystals), and five elements' mean surface energies within 21% of measurement; compounds' are untested."}, "notes": ["The surface stress is rough: in our test on one face of a metal, it went from 0.8 to 1.9 N/m with the mesh and the thickness.", "The cut breaks 20.9 La–Sn (3.35 to 3.64 Å) and 5.2 Sn–Sn (3.25 Å) bonds per nm², for the two new faces together.", "The slab's two sides differ, so its energy and stress are their means, and any pair of numbers is in the order of the terminations.", "The slab is bare and stoichiometric. A learned potential (PET-OMat) chose its cut and starting positions, from which r²SCAN relaxed it, with its middle held. A reconstruction may have been missed, and no other thickness was tried.", "The values leave out spin–orbit coupling."], "values": {"mean_surface_energy_J_per_m2": 1.03, "work_function_eV": [2.99, 4.71], "mean_tensile_surface_stress_averaged_over_directions_N_per_m": 0.8, "outer_atoms_move_out_from_slab_middle_A": [{"La": -0.12, "Sn": -0.07}, {"Sn": {"least": 0.03, "greatest": 0.55}}]}, "structure": {"cell": {"a": 4.518, "b": 16.908, "c": 4.665}, "sites": [["La", "4i", 0, 0.3575, 0], ["Sn", "2a", 0, 0, 0], ["Sn", "2c", 0.5, 0, 0.5], ["Sn", "4j", 0, 0.1919, 0.5]], "relaxed_in": "r²SCAN", "starting_structure": "a calculated one from the Materials Project", "slab": {"atoms": 18, "thickness_A": 14.0, "surface_cell": {"a": 4.52, "b": 8.75, "gamma": 105.0}}}, "ground_state": {"method": "r²SCAN", "program": "dft", "energy_above_hull_meV_per_atom": 15, "magnetic_order": "none"}, "notes_on_the_results": {"notes": ["Another cut of this face gives 1.0 J/m²."]}, "run_times": {"this_property": ["The learned potential PET-OMat, first guess at the structure, which DFT may not use (6 atoms): 9 s on 4 vCPUs (AMD EPYC).", "The learned potential PET-OMat, screening and relaxations of candidate slabs, 3 runs (at most 112 atoms): from 40 s (1 face) to 3.0 min (14 faces) on 16 vCPUs (Intel Xeon), summing to 4.4 min.", "r²SCAN relaxation in a fixed cell, 6 runs (cell with vacuum): from 19 s (12 atoms, 64 k-points, 6 steps) to 2.6 min (36 atoms, 24 k-points, 12 steps) on 16 vCPUs (AMD EPYC), summing to 9.5 min.", "r²SCAN single point, 11 runs: from 17 s (12 atoms, 144 k-points, cell with vacuum) to 97 s (48 atoms, 48 k-points, cell with vacuum) on 16 vCPUs (AMD EPYC), summing to 8.8 min.", "Together these used 6.1 vCPU-hours.", "These runs were for 6 cuts of its faces together."]}}